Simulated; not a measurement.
{"formula": "Ba8Au3Si43", "space_group": "R32", "property": "electric field gradients and quadrupole couplings", "method": {"name": "r²SCAN", "program": "dft", "known_error": "These runs use's own PAW data, which differ from the ground state's."}, "notes": ["The gradients are for atoms at rest. Vzz is the tensor's principal value of largest size. A coupling is the size of eQVzz/h, for the isotope's tabulated quadrupole moment Q (Stone, IAEA, INDC(NDS)-0833, 2021). A site's number counts its element's sites in the structure's order.", "Spin–orbit coupling is left out, which can move the gradients at and beside Au. In our tests it moved some heavy elements' by next to nothing, and Bi's in Bi₂Se₃ by over half."], "caution": "Some of these results are doubtful; see the notes after them.", "structure": {"cell": {"a": 14.726, "c": 18.016}, "sites": [["Ba", "6c", 0, 0, 0.2496], ["Ba", "9d", 0.2382, 0, 0], ["Ba", "9e", 0.7381, 0, 0.5], ["Au", "9d", 0.7511, 0, 0], ["Si", "6c", 0, 0, 0.0666], ["Si", "6c", 0, 0, 0.4357], ["Si", "9e", 0.2508, 0, 0.5], ["Si", "18f", 0.021, 0.858, 0.1096], ["Si", "18f", 0.0241, 0.1649, 0.6074], ["Si", "18f", 0.0626, 0.2436, 0.1891], ["Si", "18f", 0.0625, 0.8193, 0.6861], ["Si", "18f", 0.0866, 0.5424, 0.4766], ["Si", "18f", 0.0871, 0.5437, 0.9801]], "relaxed_in": "r²SCAN", "starting_structure": "a calculated one from the Materials Project"}, "values": {"sites": {"Ba1": {"Vzz_1e21_V_per_m2": -0.91, "asymmetry": 0.0, "isotope": "137Ba", "quadrupole_coupling_size_MHz": 5.2, "highest_NQR_line_MHz": 2.6}, "Ba2": {"Vzz_1e21_V_per_m2": -6.75, "asymmetry": 0.09, "isotope": "137Ba", "quadrupole_coupling_size_MHz": 38.5, "highest_NQR_line_MHz": 19.3}, "Ba3": {"Vzz_1e21_V_per_m2": -7.06, "asymmetry": 0.16, "isotope": "137Ba", "quadrupole_coupling_size_MHz": 40.3, "highest_NQR_line_MHz": 20.2}, "Au": {"Vzz_1e21_V_per_m2": 2.29, "asymmetry": 0.16, "Vzz_axis": "at 54° to its shortest bond (to Si)", "isotope": "197Au", "quadrupole_coupling_size_MHz": 30.3, "highest_NQR_line_MHz": 15.2}, "Si1": {"Vzz_1e21_V_per_m2": 0.23, "asymmetry": 0.0}, "Si2": {"Vzz_1e21_V_per_m2": -1.52, "asymmetry": 0.0}, "Si3": {"Vzz_1e21_V_per_m2": 1.22, "asymmetry": 0.13}, "Si4": {"Vzz_1e21_V_per_m2": -3.54, "asymmetry": 0.62}, "Si5": {"Vzz_1e21_V_per_m2": 0.37, "asymmetry": 0.74}, "Si6": {"Vzz_1e21_V_per_m2": 0.75, "asymmetry": 0.16}, "Si7": {"Vzz_1e21_V_per_m2": -3.29, "asymmetry": 0.49}, "Si8": {"Vzz_1e21_V_per_m2": 0.4, "asymmetry": 0.92}, "Si9": {"Vzz_1e21_V_per_m2": -0.92, "asymmetry": 0.57}}}, "ground_state": {"method": "r²SCAN", "program": "dft", "energy_above_hull_meV_per_atom": 25, "magnetic_order": "none"}, "notes_on_the_results": {"notes": ["By Löwdin's projections in the DFT code, Au's d orbitals hold 9.55 electrons, and dxy + dx²−y² − (dxz + dyz)/2 − dz² is 0.00, with z along the axis of Vzz. These counts move charge from anions to cations, so they compare only between sites with like neighbours, and to about 0.03 electron. A positive imbalance makes Vzz more positive, but uneven p orbitals, which aren't counted, often outweigh it.", "The gradient at Au is less sure than the known error says. Those of linear gold(I) were 11 to 38% too small, and those of square-planar gold(III) up to 1.9 mm/s off, most of all where the measured one is near zero.", "At Ba1, Ba2, Ba3, Si1, Si2, Si3, Si4, Si5, Si6, Si7, Si8 and Si9, a coarser mesh of k-points may change the gradient by up to a quarter, or by 0.04 × 10²¹ V/m² where it is small.", "Where the asymmetry is near 1, Vzz's sign and axis say little."]}, "run_times": {"this_property": ["r²SCAN single point with electric field gradients (54 atoms, 108 k-points): 5.0 min on 4 vCPUs (Intel Xeon).", "r²SCAN single point with electric field gradients on a coarser k-mesh as a check (54 atoms, 54 k-points): 3.0 min on 4 vCPUs (Intel Xeon).", "r²SCAN single point (54 atoms, 108 k-points): 1.7 min on 16 vCPUs (Intel Xeon).", "Together these used 59 vCPU-minutes."]}}